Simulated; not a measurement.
{"formula": "Ba2SiS4", "space_group": "P2_1/m", "property": "band gap", "method": {"name": "HSE06, without phonons or spin–orbit coupling, but for the values that name the coupling", "program": "dft"}, "notes": ["HSE06's band edges were sought on its k-mesh, at points where the ground state's bands lie at or near their edges, and where its own levels pointed to a narrower gap. So a place that symmetry doesn't fix is usually taken from those bands, and is only rough.", "Coordinates of k are in the reciprocal axes of the conventional cell."], "values": {"band_gap_eV": 4.12, "gap_type": "indirect, but nearly direct", "valence_top_at": "Γ", "conduction_bottom_at": "near k = (0.28, 0, 0.11)", "least_direct_gap_eV": 4.15, "least_direct_gap_at": "near k = (0.28, 0, 0.11)", "band_gap_with_spin_orbit_eV": 4.11}, "structure": {"cell": {"a": 6.594, "b": 6.724, "c": 8.898, "beta": 109.3}, "sites": [["Ba", "2e", 0.2066, 0.25, 0.0381], ["Ba", "2e", 0.3025, 0.25, 0.5825], ["Si", "2e", 0.8028, 0.25, 0.2172], ["S", "2e", 0.59, 0.25, 0.3522], ["S", "2e", 0.6514, 0.25, 0.9636], ["S", "4f", -0.007, 0.4993, 0.722]], "relaxed_in": "r²SCAN+rVV10", "starting_structure": "a calculated one from the Alexandria database"}, "ground_state": {"method": "r²SCAN+rVV10", "program": "dft", "energy_above_hull_meV_per_atom": 0, "band_gap_eV": 3.5, "magnetic_order": "none"}, "notes_on_the_results": {"notes": ["The gap with spin–orbit coupling is HSE06's, less the 0.01 eV that the coupling takes from the gap in r²SCAN on this structure."], "on_the_method": {"known_error": "In our tests on crystals other than halides to which it gave 4 to 6 eV, HSE06 missed 14 measured band gaps by 0.4 eV on average, nearly always too narrow, and 28 edges of absorption by as much, either way."}}, "run_times": {"this_property": ["HSE06 single point with band energies (14 atoms, 18 k-points, bands at 9 k-points): 24 s on 16 vCPUs (AMD EPYC).", "r²SCAN single point, 2 runs (14 atoms): 9 s (24 k-points) and 10 s (96 k-points) on 4 vCPUs (AMD EPYC).", "r²SCAN single point with band energies (14 atoms, 24 k-points, bands at 85 k-points): 13 s on 16 vCPUs (AMD EPYC).", "r²SCAN single point with band energies, 2 runs (14 atoms, 24 k-points): 16 s (bands at 30 k-points) and 17 s (bands at 33 k-points) on 4 vCPUs (AMD EPYC).", "r²SCAN+SOC single point with band energies (14 atoms, 24 k-points, with a search for the band edges over many further k-points): 16 s on 16 vCPUs (AMD EPYC).", "Together these used 18 vCPU-minutes.", "Of these, the runs added for a study of the band edges with spin–orbit coupling (methods run: r²SCAN, r²SCAN+SOC) used 11 vCPU-minutes.", "A calculation may also rest on runs that weren't added for it."]}}